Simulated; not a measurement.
{"formula": "Ti2Ir3Pt3", "space_group": "Pmmm", "property": "plasma frequency and Fermi velocity", "method": {"name": "r²SCAN", "program": "The DFT code and BoltzTraP2 26.3.1", "known_error": "In our tests on 28 metals, its plasma frequencies missed the measured ones by 13% in the median and were mostly too high, most of all in the magnets Fe and FeSn, at 1.7 and 2.6 times the measured."}, "notes": ["BoltzTraP2 interpolated the bands from 300 irreducible k-points. The sums over the Fermi surface are at 300 K, without spin–orbit coupling. The plasma frequency is Drude's, unscreened. All electrons are taken to have one mean free path λ, which isn't calculated. Correlations that make electrons heavier are left out."], "structure": {"cell": {"a": 3.878, "b": 3.925, "c": 7.668}, "sites": [["Ti", "2q", 0, 0, 0.2452], ["Ir", "1b", 0.5, 0, 0], ["Ir", "1d", 0.5, 0, 0.5], ["Ir", "1e", 0, 0.5, 0], ["Pt", "1g", 0, 0.5, 0.5], ["Pt", "2t", 0.5, 0.5, 0.2483]], "relaxed_in": "r²SCAN", "starting_structure": "a calculated one from the Alexandria database"}, "values": {"plasma_frequency_eV": 4.84, "rms_fermi_velocity_1e5_m_per_s": 5.54, "resistivity_times_mean_free_path_1e-16_ohm_m2": 12.2, "lowest_plasma_frequency_eV": 4.23, "highest_plasma_frequency_eV": 5.33, "resistivity_times_mean_free_path_along_best_axis_1e-16_ohm_m2": 10.3, "resistivity_times_mean_free_path_along_worst_axis_1e-16_ohm_m2": 15.8}, "ground_state": {"method": "r²SCAN", "program": "dft", "energy_above_hull_meV_per_atom": 3, "magnetic_order": "none"}, "notes_on_the_results": {"notes": ["The plasma frequency is 5.33 eV along b, 4.89 along a and 4.23 along c, with a root mean square of 4.84. On their own k-mesh, these sums have 0.43 states per eV and atom at the Fermi level.", "The resistivity times λ is 10.3 × 10⁻¹⁶ Ω m² along b, 11.9 along a and 15.8 along c, with a harmonic mean of 12.2."]}, "run_times": {"this_property": ["r²SCAN single point with band energies (8 atoms, 392 k-points, bands at 122 k-points): 21 s on 4 vCPUs (AMD EPYC).", "r²SCAN single point with band energies, 2 runs (8 atoms, 392 k-points): 11 s (bands at 300 k-points) and 11 s (bands at 320 k-points) on 16 vCPUs (AMD EPYC).", "BoltzTraP2, band interpolation and Boltzmann transport, 2 runs (8 atoms, 8 bands): 6 s (122 irreducible k-points) and 7 s (300 irreducible k-points) on 4 vCPUs (AMD EPYC).", "Together these used 8.1 vCPU-minutes."]}}